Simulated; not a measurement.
{"formula": "ScTi4Pt5", "space_group": "P4/mmm", "property": "magnetic ordering temperature, exchange couplings and magnons", "method": {"name": "r²SCAN linear response, with a classical Monte Carlo", "program": "The DFT code and UppASD 6.0.2"}, "notes": ["The spins are turned slightly, with all the electrons free to relax, and the energy is mapped on E = −Σ J e·e over pairs of unit vectors, so a positive J favours parallel spins.", "The model leaves out anisotropy, which can hold a collinear order against a small gain.", "The Curie–Weiss temperature is much rougher than an ordering temperature, and can have the wrong sign where couplings compete.", "A coupling's neighbours are the number of such pairs that an atom of its first site has, on average.", "An element's sites are numbered as they come in the structure.", "The values leave out spin–orbit coupling.", "The remaining notes are on the crystal's structure and ground state.", "r²SCAN can give a metal moments that are too large, or that the real one lacks, and can choose the wrong order."], "caution": "The crystal's structure or ground state is in some doubt; see the notes after the results.", "values": {"neel_temperature_K": 143, "mean_field_temperature_K": 330, "curie_weiss_temperature_K": 259, "model_keeps_the_order": false, "magnon_bandwidth_meV": null, "mean_spins_with_what_they_induce_μB": {"Ti1": 0.69, "Ti2": 0.72}, "chief_couplings": [{"pair": "Ti1–Ti1", "distance_Å": 2.85, "neighbours": 4, "spins": "parallel", "J_meV": 26.4}, {"pair": "Ti1–Ti1", "distance_Å": 4.04, "neighbours": 4, "spins": "parallel", "J_meV": -4.8}, {"pair": "Ti1–Ti1", "distance_Å": 5.71, "neighbours": 4, "spins": "parallel", "J_meV": -3.3}, {"pair": "Ti1–Ti1", "distance_Å": 8.31, "neighbours": 4, "spins": "opposed", "J_meV": -0.37}, {"pair": "Ti2–Ti2", "distance_Å": 2.85, "neighbours": 4, "spins": "parallel", "J_meV": 26.4}, {"pair": "Ti2–Ti2", "distance_Å": 3.83, "neighbours": 1, "spins": "opposed", "J_meV": -1.6}, {"pair": "Ti2–Ti2", "distance_Å": 4.04, "neighbours": 4, "spins": "parallel", "J_meV": -4.6}, {"pair": "Ti2–Ti2", "distance_Å": 5.71, "neighbours": 4, "spins": "parallel", "J_meV": -2.3}, {"pair": "Ti1–Ti2", "distance_Å": 3.84, "neighbours": 1, "spins": "opposed", "J_meV": -1.6}]}, "structure": {"cell": {"a": 2.854, "c": 19.312}, "sites": [["Sc", "1a", 0, 0, 0], ["Ti", "2g", 0, 0, 0.2021], ["Ti", "2g", 0, 0, 0.4008], ["Pt", "1d", 0.5, 0.5, 0.5], ["Pt", "2h", 0.5, 0.5, 0.1048], ["Pt", "2h", 0.5, 0.5, 0.3012]], "relaxed_in": "r²SCAN", "starting_structure": "a calculated one from the Alexandria database"}, "ground_state": {"method": "r²SCAN", "program": "dft", "energy_above_hull_meV_per_atom": 64, "magnetic_order": "antiferromagnetic", "kind_of_order_is_decided_in_this_method": false}, "notes_on_the_results": {"notes": ["In this calculation it is a metal.", "All of one atom's couplings add up to: Ti1 +80.8, Ti2 +87.5 meV. In such a sum each counts as positive where it favours this order. The model fades them out between 12 and 24 Å, and each sum is of the faded ones, though the chief couplings are given whole. In the model, parallel spins lie 8.5 meV per spin above this order, with the structure held.", "Cooled in UppASD, the model ends in another collinear order, 0.06 meV per spin below this order. That gain is 0.1% of the cooled state's energy. In that state the Ti1–Ti1 pairs at 8.31 Å that are opposed in this order have a mean cosine of +1.00, and the Ti1–Ti1 pairs at 8.79 Å that are opposed in this order have a mean cosine of +1.00.", "In a classical Monte Carlo (UppASD) the cooled state orders at 143 K, against 330 K in mean field. That state isn't the collinear order that was calculated, but is nearly level with it and has no net moment either, so its temperatures are taken for the crystal's. Moments this small change their size as they turn, which the model leaves out, so the temperatures may be wrong by a factor of two or more. Couplings that oppose this order cancel 35% of those that favour it. The Monte Carlo's figure is sensitive to errors in that share.", "The response is on a k-mesh of 867 points, with a smearing of 0.1 eV.", "A metal's distant couplings converge slowly. In our test on 142 metals of up to 16 atoms, by the force theorem, a k-mesh 1.5 times as fine, with the couplings faded out by 36 Å, changed the mean-field temperature by a median 1%. It changed those stiffnesses and magnon speeds that we would give as values by a median 3%, and one in ten by over 14%, and it reversed the order's stability against small turns in 9 of the metals.", "The remaining notes are on the crystal's structure and ground state.", "The magnetic order is undecided, since the lowest states are too close to rank with confidence."]}, "run_times": {"this_property": ["r²SCAN single point (10 atoms, 98 k-points, spin-polarised, light settings): 22 s on 4 vCPUs (Intel Xeon).", "r²SCAN single point with exchange couplings (10 atoms, 867 k-points, spin-polarised): 22 min on 16 vCPUs (Intel Xeon).", "UppASD, classical Heisenberg Monte Carlo temperature scan with the model's ground state and spin waves (4 spins and 2,939 couplings per cell, supercells of some thousands of spins): 22 min on 4 vCPUs (AMD EPYC).", "Together these used 7.5 vCPU-hours."]}}